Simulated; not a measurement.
{"formula": "RbCl", "space_group": "Fm-3m", "property": "electronic permittivity and Born charges", "method": {"name": "HSE06 perturbation theory, with the ions held, on the structure from r²SCAN+rVV10", "program": "dft", "known_error": "In our tests of HSE06 on 19 crystals without moments, the electronic permittivity was typically 2% from the measured one, and at worst 35% too low."}, "notes": ["The indices and the reflectance, at normal incidence, hold well below the gap and above the vibrations, and the polarisability is by Clausius and Mossotti's relation.", "The structure's stability wasn't tested in HSE06.", "The remaining notes are on the crystal's structure and ground state.", "The gap of a halide in r²SCAN+rVV10 is typically 25 to 35% too narrow, by our tests."], "structure": {"cell": {"a": 6.547}, "sites": [["Rb", "4a", 0, 0, 0], ["Cl", "4b", 0.5, 0.5, 0.5]], "relaxed_in": "r²SCAN+rVV10", "starting_structure": "a measured one from the Crystallography Open Database"}, "values": {"electronic_permittivity": 2.25, "refractive_index": 1.5, "principal_refractive_indices": [1.499, 1.499, 1.499], "birefringence": 0.0, "reflectance_below_the_gap": 0.04, "electronic_polarisability_Å3_per_formula_unit": 4.92, "electronic_permittivity_tensor": [[2.25, 0, 0], [0, 2.25, 0], [0, 0, 2.25]], "born_charges_e": [{"site": "Rb", "mean": 1.16}, {"site": "Cl", "mean": -1.16}]}, "measured": ["The measured electronic permittivity is 2.2 (quoted by Stupka, arXiv:1601.08107, 2016).", "The measured refractive index is 1.494, for visible light, by immersing grains in oil, on a powder (Swanson et al., NBS Circular 539, 1955).", "An index that is measured with visible or near-infrared light lies above its long-wavelength limit, and the more so the nearer the light is to the gap.", "Measured: electronic permittivity 2.19.", "Measured: electronic permittivity 2.19 (NaCl structure, square of refractive index).", "Measured: refractive index 1.49 (rocksalt, single crystal).", "Measured: refractive index 1.494 (NaCl type, at 589 nm, 291 K)."], "ground_state": {"method": "r²SCAN+rVV10", "program": "dft", "energy_above_hull_meV_per_atom": 0, "magnetic_order": "none"}, "run_times": {"this_property": ["HSE06 single point (2 atoms, 4×4×4 k-mesh): 5 s on 16 vCPUs (AMD EPYC).", "HSE06 DFPT permittivity and Born charges with their ground state (2 atoms, 4×4×4 k-mesh, further k-points of its own for the field's response): 7 s on 16 vCPUs (AMD EPYC).", "Together these used 3.2 vCPU-minutes."]}}